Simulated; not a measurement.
{"material": "amorphous Ga₀.₉Al₀.₁O₀.₉₁N₀.₃₉ on Si", "family": "amorphous insulators on silicon, germanium and other cubic channels", "design": {"channel": "Si", "host": "Ga", "guest": "Al", "share": 0.1, "nitrogen": 0.3}, "what": "one periodic stack of amorphous Ga₀.₉Al₀.₁O₀.₉₁N₀.₃₉ and Si(001), with two interfaces", "formula": "Al6Ga57N29O67Si88", "method": "A stack is periodic, with two abrupt interfaces on Si(001), and has no native oxide, interlayer, hydrogen or fixed charge. The insulator has just enough extra anions to take the electrons of the faces' cut bonds. The insulator was melted and quenched between the faces by the learned potential PET-MAD, with every mass set to 25 u, under restraints that keep the channel whole, its back bonds free of anions, the anions apart and the film unpolarised. Then r²SCAN relaxed it for up to about eight steps at one k-point, with the channel's inner planes held, and lined up the two sides by the potentials at their atoms. The insulator's edges are medians over 6 cells of the glass alone, which PET-MAD quenched and r²SCAN relaxed. They are from PBE0 with 1/ε∞ of exact exchange, in one snapshot of PET-MAD's zero-point and 300 K vibrations. The channel's edges are HSE06's at r²SCAN's lattice, with the valence edge raised as spin–orbit coupling raises r²SCAN's. The code is our DFT code, but for the channel's lattice and spin–orbit shift and the glass's ε∞, which are VASP's.", "check_against_measurements": {"summary": "This method failed its check, against internal photoemission from one group on 12 channels and photoemission from seven groups on silicon. Between channels, a change in the insulator's conduction edge over the channel's valence edge was 0.68 eV off (root mean square), where 0.5 was allowed and predicting no change gives 0.70. A change of insulator was 0.69 eV off for electrons, against 0.64, and 0.87 for holes, against 0.92. Without silica, both were about twice as far off as predicting no change. Against internal photoemission, the conduction edges of insulators other than silica lay 0.5 eV too low on silicon, on average, and 0.5 eV too high on germanium. Barriers for holes were 0.7 eV too high on average, and Al₂O₃'s and HfO₂'s on silicon 0.9 to 2.3 eV too high. Nine of the alloy channels weren't compared, SiGe among them. The channel's gap, which the barrier for electrons subtracts, is unchecked, as are the density, the permittivity and the bonds.", "properties": {}}, "caveats": ["The potential feels no long-range field, and it sets where the ions near the interface end up, and so the interface's dipole. Melting eight pairs again in r²SCAN moved their mean barriers by up to 0.7 eV, and the standard errors leave that out.", "A stack has a gap if r²SCAN gives it over 0.3 eV at its one k-point. The others are averaged in, and the mean is unsound if they are the majority.", "By our own rule, a cell is partly crystallised if its cations' strongest Bragg peak is over half a perfect crystal's. Glassy ones have 0.15 to 0.4 of it, and some lie between.", "The hybrid's gaps of these glasses can miss those of real films by about 2 eV either way. Silica's is 9.9 eV against a measured 8.9 (Afanas'ev and Stesmans, 2000)."], "this_stack": {"electron_barrier_ev": null, "hole_barrier_ev": null, "r2scan_gap_at_one_k_point_ev": 0.239}, "mean_of_all_stacks": {"electron_barrier_ev": null, "hole_barrier_ev": null, "percent_with_a_gap": 0.0}, "partly_crystallised": false, "strongest_bragg_peak_of_the_cations": 0.209, "mean_atom_of_the_channel_faces": {"bonds_to_insulator_anions": 2.062, "bonds_to_insulator_cations": 0.0, "bonds_along_the_face": 0.0, "share_with_under_four_bonds": 0.0}, "largest_force_left_ev_angstrom": 0.117, "quench_ps": 14.7, "structure_from_learned_potential": {"lattice_angstrom": [[10.88, 0.0, 0.0], [0.0, 10.88, 0.0], [0.0, 0.0, 33.093]], "sites_fractional": [["Si", 0.9888, 0.9862, 0.415], ["Si", 0.2687, 0.261, 0.4118], ["Si", 0.9784, 0.4905, 0.4114], ["Si", 0.2818, 0.7775, 0.4128], ["Si", 0.4748, 0.9949, 0.4076], ["Si", 0.7764, 0.2782, 0.4183], ["Si", 0.4768, 0.4672, 0.4092], ["Si", 0.7647, 0.8188, 0.4302], ["Si", 0.1208, 0.3735, 0.3722], ["Si", 0.3681, 0.1275, 0.3659], ["Si", 0.1279, 0.8764, 0.3726], ["Si", 0.3773, 0.6246, 0.3718], ["Si", 0.6303, 0.3697, 0.3712], ["Si", 0.8745, 0.1263, 0.3746], ["Si", 0.6291, 0.8764, 0.3742], ["Si", 0.8641, 0.6347, 0.3734], ["Si", 0.9986, 0.2478, 0.3304], ["Si", 0.2455, 0.9975, 0.3279], ["Si", 0.9989, 0.7477, 0.3312], ["Si", 0.247, 0.5006, 0.3303], ["Si", 0.5036, 0.2496, 0.3285], ["Si", 0.7506, 0.0024, 0.3311], ["Si", 0.5047, 0.7496, 0.3307], ["Si", 0.7518, 0.503, 0.3303], ["Si", 0.125, 0.125, 0.2877], ["Si", 0.375, 0.375, 0.2877], ["Si", 0.125, 0.625, 0.2877], ["Si", 0.375, 0.875, 0.2877], ["Si", 0.625, 0.125, 0.2877], ["Si", 0.875, 0.375, 0.2877], ["Si", 0.625, 0.625, 0.2877], ["Si", 0.875, 0.875, 0.2877], ["Si", 0.0, 0.0, 0.2466], ["Si", 0.25, 0.25, 0.2466], ["Si", 0.0, 0.5, 0.2466], ["Si", 0.25, 0.75, 0.2466], ["Si", 0.5, 0.0, 0.2466], ["Si", 0.75, 0.25, 0.2466], ["Si", 0.5, 0.5, 0.2466], ["Si", 0.75, 0.75, 0.2466], ["Si", 0.125, 0.375, 0.2055], ["Si", 0.375, 0.125, 0.2055], ["Si", 0.125, 0.875, 0.2055], ["Si", 0.375, 0.625, 0.2055], ["Si", 0.625, 0.375, 0.2055], ["Si", 0.875, 0.125, 0.2055], ["Si", 0.625, 0.875, 0.2055], ["Si", 0.875, 0.625, 0.2055], ["Si", 0.0, 0.25, 0.1644], ["Si", 0.25, 0.0, 0.1644], ["Si", 0.0, 0.75, 0.1644], ["Si", 0.25, 0.5, 0.1644], ["Si", 0.5, 0.25, 0.1644], ["Si", 0.75, 0.0, 0.1644], ["Si", 0.5, 0.75, 0.1644], ["Si", 0.75, 0.5, 0.1644], ["Si", 0.125, 0.125, 0.1233], ["Si", 0.375, 0.375, 0.1233], ["Si", 0.125, 0.625, 0.1233], ["Si", 0.375, 0.875, 0.1233], ["Si", 0.625, 0.125, 0.1233], ["Si", 0.875, 0.375, 0.1233], ["Si", 0.625, 0.625, 0.1233], ["Si", 0.875, 0.875, 0.1233], ["Si", 0.9976, 0.9995, 0.08], ["Si", 0.2463, 0.2526, 0.0812], ["Si", 0.0005, 0.5003, 0.0814], ["Si", 0.243, 0.7578, 0.0802], ["Si", 0.4949, 0.0048, 0.0812], ["Si", 0.7545, 0.2467, 0.0805], ["Si", 0.4992, 0.5031, 0.0837], ["Si", 0.7471, 0.7541, 0.083], ["Si", 0.1251, 0.3802, 0.0383], ["Si", 0.367, 0.1265, 0.0389], ["Si", 0.1147, 0.8761, 0.035], ["Si", 0.3791, 0.6349, 0.0431], ["Si", 0.6234, 0.3751, 0.0438], ["Si", 0.8816, 0.128, 0.0358], ["Si", 0.6259, 0.8838, 0.0416], ["Si", 0.8685, 0.6234, 0.0433], ["Si", 0.0215, 0.2451, 0.9926], ["Si", 0.2174, 0.0338, 0.9943], ["Si", 0.9659, 0.7493, 0.996], ["Si", 0.2857, 0.4859, 0.0033], ["Si", 0.4839, 0.2729, 0.0026], ["Si", 0.771, 0.9762, 0.9977], ["Si", 0.5228, 0.7395, 0.0015], ["Si", 0.7219, 0.52, 0.0028], ["Ga", 0.9994, 0.8345, 0.8471], ["O", 0.6142, 0.7409, 0.815], ["Ga", 0.1537, 0.9288, 0.9118], ["N", 0.3683, 0.2168, 0.7551], ["O", 0.1221, 0.434, 0.6559], ["Ga", 0.3533, 0.5301, 0.721], ["O", 0.0847, 0.4579, 0.5668], ["O", 0.2383, 0.196, 0.454], ["O", 0.6173, 0.6249, 0.9947], ["Al", 0.5794, 0.4115, 0.7095], ["O", 0.4119, 0.0888, 0.8193], ["Al", 0.0022, 0.4415, 0.6149], ["Ga", 0.9089, 0.3129, 0.9024], ["O", 0.607, 0.0165, 0.5263], ["Ga", 0.0549, 0.1192, 0.8357], ["Ga", 0.9679, 0.1708, 0.5619], ["O", 0.6584, 0.5258, 0.8355], ["Ga", 0.5394, 0.7536, 0.907], ["Ga", 0.9356, 0.5113, 0.8292], ["N", 0.3473, 0.6618, 0.8008], ["Ga", 0.3174, 0.7489, 0.8592], ["O", 0.8908, 0.4757, 0.8833], ["Ga", 0.1556, 0.0954, 0.4874], ["O", 0.9753, 0.0018, 0.5681], ["Ga", 0.3567, 0.7339, 0.5103], ["O", 0.6089, 0.2527, 0.7055], ["O", 0.7549, 0.7104, 0.4663], ["O", 0.249, 0.7308, 0.4597], ["N", 0.6161, 0.2268, 0.5993], ["Ga", 0.7369, 0.6823, 0.8479], ["N", 0.1376, 0.1567, 0.9716], ["N", 0.3027, 0.3107, 0.6062], ["N", 0.3932, 0.095, 0.6748], ["Al", 0.6826, 0.4134, 0.7981], ["N", 0.731, 0.7316, 0.9035], ["O", 0.9979, 0.3011, 0.7144], ["N", 0.2635, 0.9159, 0.7458], ["O", 0.3547, 0.8657, 0.6558], ["Ga", 0.7319, 0.1363, 0.6997], ["O", 0.3076, 0.354, 0.8215], ["O", 0.8268, 0.2626, 0.554], ["O", 0.8297, 0.1272, 0.7462], ["Ga", 0.1365, 0.6391, 0.9277], ["O", 0.0494, 0.5408, 0.4512], ["O", 0.8483, 0.4114, 0.7907], ["N", 0.2152, 0.0672, 0.8796], ["O", 0.5558, 0.2209, 0.9641], ["Ga", 0.5702, 0.7784, 0.5855], ["Ga", 0.5019, 0.9724, 0.659], ["O", 0.3864, 0.3818, 0.9879], ["N", 0.0044, 0.9644, 0.8056], ["N", 0.2074, 0.9526, 0.516], ["Ga", 0.1232, 0.6276, 0.572], ["O", 0.2906, 0.3343, 0.9018], ["O", 0.5203, 0.7298, 0.4913], ["N", 0.9809, 0.914, 0.8965], ["N", 0.6154, 0.9234, 0.6153], ["O", 0.8403, 0.4357, 0.631], ["Ga", 0.5638, 0.9046, 0.8203], ["O", 0.9839, 0.6103, 0.6111], ["O", 0.1045, 0.7966, 0.6901], ["Ga", 0.0583, 0.4666, 0.7073], ["Ga", 0.5618, 0.6582, 0.6731], ["N", 0.4562, 0.8697, 0.8669], ["O", 0.7252, 0.7157, 0.6607], ["Al", 0.1853, 0.3924, 0.8591], ["O", 0.6603, 0.5118, 0.6806], ["Ga", 0.3232, 0.7579, 0.6121], ["Ga", 0.3447, 0.498, 0.911], ["O", 0.7138, 0.9941, 0.8174], ["Ga", 0.6344, 0.8532, 0.5066], ["Ga", 0.2911, 0.4509, 0.6411], ["N", 0.2024, 0.4766, 0.7446], ["O", 0.7262, 0.0121, 0.9501], ["O", 0.0224, 0.0472, 0.4579], ["N", 0.4422, 0.6164, 0.8831], ["O", 0.6194, 0.2706, 0.8161], ["N", 0.1344, 0.0632, 0.656], ["Ga", 0.3963, 0.7783, 0.7556], ["Ga", 0.4996, 0.6062, 0.8265], ["O", 0.7133, 0.9309, 0.4637], ["O", 0.381, 0.8859, 0.4235], ["N", 0.0214, 0.2624, 0.6088], ["Ga", 0.2216, 0.928, 0.6886], ["Ga", 0.8498, 0.9777, 0.7769], ["O", 0.555, 0.1088, 0.8816], ["O", 0.8331, 0.1758, 0.6555], ["Ga", 0.6437, 0.1435, 0.9267], ["O", 0.2561, 0.5997, 0.6147], ["Ga", 0.7215, 0.1521, 0.8426], ["Ga", 0.8388, 0.6613, 0.5232], ["Ga", 0.6315, 0.592, 0.4819], ["N", 0.736, 0.2383, 0.4679], ["O", 0.8864, 0.1843, 0.8236], ["N", 0.401, 0.0908, 0.5831], ["Ga", 0.8407, 0.867, 0.9249], ["O", 0.7081, 0.7656, 0.5486], ["Ga", 0.0099, 0.2057, 0.6638], ["Ga", 0.031, 0.7339, 0.6442], ["Ga", 0.1375, 0.8727, 0.7819], ["O", 0.8578, 0.8495, 0.7414], ["N", 0.7438, 0.5156, 0.5179], ["N", 0.862, 0.8581, 0.9817], ["Al", 0.1877, 0.5916, 0.7879], ["N", 0.4133, 0.4083, 0.6849], ["O", 0.0669, 0.2742, 0.8765], ["O", 0.1695, 0.8094, 0.8342], ["Ga", 0.045, 0.9625, 0.6188], ["Ga", 0.6499, 0.0938, 0.4756], ["Ga", 0.774, 0.3519, 0.5084], ["Ga", 0.3699, 0.0415, 0.7655], ["Ga", 0.428, 0.236, 0.7019], ["Ga", 0.3373, 0.9712, 0.5504], ["O", 0.0988, 0.4838, 0.8186], ["Ga", 0.2889, 0.128, 0.6306], ["O", 0.2599, 0.5531, 0.959], ["O", 0.2624, 0.9589, 0.9552], ["O", 0.3697, 0.3689, 0.4206], ["N", 0.1392, 0.8154, 0.599], ["O", 0.0882, 0.708, 0.7683], ["O", 0.9567, 0.3128, 0.9548], ["N", 0.9414, 0.5932, 0.6974], ["Ga", 0.4571, 0.2618, 0.5896], ["N", 0.0042, 0.7164, 0.5255], ["N", 0.407, 0.813, 0.5609], ["Ga", 0.227, 0.3164, 0.7705], ["N", 0.9867, 0.6611, 0.952], ["O", 0.766, 0.4807, 0.9579], ["O", 0.915, 0.874, 0.6423], ["Ga", 0.3949, 0.0347, 0.873], ["O", 0.495, 0.9167, 0.7684], ["Ga", 0.8425, 0.5932, 0.926], ["Ga", 0.1912, 0.199, 0.9177], ["O", 0.5756, 0.4464, 0.7607], ["O", 0.2357, 0.6231, 0.5264], ["Ga", 0.9712, 0.7366, 0.7273], ["Ga", 0.1628, 0.3084, 0.5718], ["O", 0.7701, 0.2157, 0.8945], ["Ga", 0.0764, 0.8717, 0.5434], ["O", 0.5124, 0.0779, 0.4462], ["O", 0.906, 0.8622, 0.425], ["O", 0.0944, 0.2238, 0.7888], ["O", 0.4891, 0.7924, 0.9576], ["Ga", 0.75, 0.883, 0.6522], ["Ga", 0.5892, 0.0618, 0.5811], ["Al", 0.8062, 0.5659, 0.6649], ["N", 0.4444, 0.6707, 0.7147], ["O", 0.9024, 0.6829, 0.8328], ["O", 0.8771, 0.3879, 0.4281], ["O", 0.2228, 0.7706, 0.908], ["Ga", 0.7734, 0.2865, 0.612], ["O", 0.4985, 0.6708, 0.6215], ["O", 0.5319, 0.5027, 0.4527], ["Ga", 0.1144, 0.6488, 0.4851], ["Ga", 0.4481, 0.2529, 0.8074], ["Ga", 0.9296, 0.2545, 0.77], ["O", 0.1877, 0.5363, 0.8857], ["O", 0.6611, 0.9832, 0.6897], ["O", 0.106, 0.2077, 0.5299]]}, "structure_after_r2scan": {"lattice_angstrom": [[10.88, 0.0, 0.0], [0.0, 10.88, 0.0], [0.0, 0.0, 33.093]], "sites_fractional": [["Si", 0.9831, 0.9844, 0.4137], ["Si", 0.2669, 0.2596, 0.412], ["Si", 0.9823, 0.4848, 0.4126], ["Si", 0.2827, 0.7773, 0.4131], ["Si", 0.4743, 0.9952, 0.4073], ["Si", 0.775, 0.2777, 0.4186], ["Si", 0.4746, 0.4667, 0.411], ["Si", 0.7516, 0.8286, 0.4291], ["Si", 0.1221, 0.373, 0.3708], ["Si", 0.3682, 0.1288, 0.3657], ["Si", 0.1294, 0.8778, 0.3736], ["Si", 0.3771, 0.6238, 0.3728], ["Si", 0.6276, 0.3689, 0.3729], ["Si", 0.8731, 0.1285, 0.3746], ["Si", 0.6273, 0.8789, 0.3717], ["Si", 0.8849, 0.6164, 0.3669], ["Si", 0.9977, 0.248, 0.33], ["Si", 0.2461, 0.9978, 0.3281], ["Si", 0.0045, 0.7537, 0.3303], ["Si", 0.2485, 0.5018, 0.3303], ["Si", 0.504, 0.2506, 0.3286], ["Si", 0.7513, 0.0044, 0.3305], ["Si", 0.5025, 0.748, 0.3307], ["Si", 0.7462, 0.4983, 0.3299], ["Si", 0.125, 0.125, 0.2877], ["Si", 0.375, 0.375, 0.2877], ["Si", 0.125, 0.625, 0.2877], ["Si", 0.375, 0.875, 0.2877], ["Si", 0.625, 0.125, 0.2877], ["Si", 0.875, 0.375, 0.2877], ["Si", 0.625, 0.625, 0.2877], ["Si", 0.875, 0.875, 0.2877], ["Si", 0.0, 0.0, 0.2466], ["Si", 0.25, 0.25, 0.2466], ["Si", 0.0, 0.5, 0.2466], ["Si", 0.25, 0.75, 0.2466], ["Si", 0.5, 0.0, 0.2466], ["Si", 0.75, 0.25, 0.2466], ["Si", 0.5, 0.5, 0.2466], ["Si", 0.75, 0.75, 0.2466], ["Si", 0.125, 0.375, 0.2055], ["Si", 0.375, 0.125, 0.2055], ["Si", 0.125, 0.875, 0.2055], ["Si", 0.375, 0.625, 0.2055], ["Si", 0.625, 0.375, 0.2055], ["Si", 0.875, 0.125, 0.2055], ["Si", 0.625, 0.875, 0.2055], ["Si", 0.875, 0.625, 0.2055], ["Si", 0.0, 0.25, 0.1644], ["Si", 0.25, 0.0, 0.1644], ["Si", 0.0, 0.75, 0.1644], ["Si", 0.25, 0.5, 0.1644], ["Si", 0.5, 0.25, 0.1644], ["Si", 0.75, 0.0, 0.1644], ["Si", 0.5, 0.75, 0.1644], ["Si", 0.75, 0.5, 0.1644], ["Si", 0.125, 0.125, 0.1233], ["Si", 0.375, 0.375, 0.1233], ["Si", 0.125, 0.625, 0.1233], ["Si", 0.375, 0.875, 0.1233], ["Si", 0.625, 0.125, 0.1233], ["Si", 0.875, 0.375, 0.1233], ["Si", 0.625, 0.625, 0.1233], ["Si", 0.875, 0.875, 0.1233], ["Si", 0.9963, 0.999, 0.0808], ["Si", 0.249, 0.2503, 0.081], ["Si", 0.0018, 0.4982, 0.0816], ["Si", 0.2459, 0.7543, 0.0807], ["Si", 0.4979, 0.0019, 0.0815], ["Si", 0.7555, 0.2459, 0.0803], ["Si", 0.501, 0.5013, 0.0831], ["Si", 0.7487, 0.7519, 0.0827], ["Si", 0.1271, 0.3788, 0.0381], ["Si", 0.3698, 0.1207, 0.0391], ["Si", 0.112, 0.8707, 0.0377], ["Si", 0.3811, 0.6329, 0.042], ["Si", 0.624, 0.3715, 0.0425], ["Si", 0.8835, 0.1275, 0.0351], ["Si", 0.6267, 0.8808, 0.0409], ["Si", 0.8691, 0.6188, 0.0431], ["Si", 0.0297, 0.2412, 0.9926], ["Si", 0.2176, 0.0214, 0.9987], ["Si", 0.9669, 0.7455, 0.9968], ["Si", 0.2876, 0.4825, 0.0028], ["Si", 0.4837, 0.2673, 0.0019], ["Si", 0.7739, 0.9732, 0.9984], ["Si", 0.5261, 0.7358, 0.0004], ["Si", 0.7234, 0.5167, 0.0022], ["Ga", 0.0031, 0.8405, 0.848], ["O", 0.6167, 0.7349, 0.8124], ["Ga", 0.1633, 0.9243, 0.9148], ["N", 0.3599, 0.2163, 0.7543], ["O", 0.1148, 0.4361, 0.6536], ["Ga", 0.3449, 0.5295, 0.719], ["O", 0.0767, 0.459, 0.565], ["O", 0.2282, 0.1912, 0.4526], ["O", 0.6217, 0.6227, 0.9916], ["Al", 0.5716, 0.4103, 0.7091], ["O", 0.4102, 0.0904, 0.8199], ["Al", 0.9924, 0.4412, 0.6128], ["Ga", 0.9128, 0.3113, 0.9021], ["O", 0.6047, 0.0191, 0.5274], ["Ga", 0.0233, 0.1356, 0.83], ["Ga", 0.9567, 0.1712, 0.5617], ["O", 0.6577, 0.524, 0.8354], ["Ga", 0.5419, 0.7479, 0.9062], ["Ga", 0.9329, 0.5116, 0.8284], ["N", 0.3429, 0.6618, 0.8], ["Ga", 0.3181, 0.7493, 0.8574], ["O", 0.8936, 0.4741, 0.8826], ["Ga", 0.1444, 0.0942, 0.4876], ["O", 0.9693, 0.0017, 0.5684], ["Ga", 0.358, 0.7252, 0.5105], ["O", 0.6005, 0.251, 0.7059], ["O", 0.745, 0.6981, 0.4521], ["O", 0.2489, 0.7298, 0.4598], ["N", 0.596, 0.2309, 0.6043], ["Ga", 0.7376, 0.6798, 0.8471], ["N", 0.1469, 0.1483, 0.9743], ["N", 0.2987, 0.3071, 0.603], ["N", 0.3807, 0.0915, 0.6738], ["Al", 0.6772, 0.4132, 0.7975], ["N", 0.7336, 0.7282, 0.9026], ["O", 0.9829, 0.3102, 0.7108], ["N", 0.2585, 0.9199, 0.745], ["O", 0.3503, 0.8637, 0.6552], ["Ga", 0.723, 0.1352, 0.6972], ["O", 0.2973, 0.3517, 0.8199], ["O", 0.8123, 0.2603, 0.5546], ["O", 0.825, 0.1275, 0.7426], ["Ga", 0.1366, 0.6353, 0.9272], ["O", 0.0519, 0.5411, 0.4509], ["O", 0.8422, 0.4172, 0.788], ["N", 0.2464, 0.0595, 0.8888], ["O", 0.5457, 0.2158, 0.9609], ["Ga", 0.5632, 0.7788, 0.5857], ["Ga", 0.4941, 0.9727, 0.6575], ["O", 0.3847, 0.3754, 0.9871], ["N", 0.9981, 0.9712, 0.8058], ["N", 0.1981, 0.9513, 0.5153], ["Ga", 0.1205, 0.6264, 0.5722], ["O", 0.2875, 0.3315, 0.9007], ["O", 0.5218, 0.7321, 0.4912], ["N", 0.9885, 0.9128, 0.8981], ["N", 0.6071, 0.9249, 0.614], ["O", 0.8311, 0.4367, 0.6301], ["Ga", 0.5664, 0.8969, 0.8181], ["O", 0.9729, 0.6119, 0.6082], ["O", 0.101, 0.8055, 0.6883], ["Ga", 0.0526, 0.4714, 0.7044], ["Ga", 0.5551, 0.658, 0.6729], ["N", 0.463, 0.8634, 0.865], ["O", 0.717, 0.7165, 0.6592], ["Al", 0.1792, 0.3853, 0.8585], ["O", 0.6556, 0.5133, 0.6819], ["Ga", 0.3169, 0.7564, 0.6119], ["Ga", 0.3418, 0.4963, 0.9092], ["O", 0.7094, 0.994, 0.815], ["Ga", 0.6291, 0.8572, 0.5093], ["Ga", 0.2868, 0.4434, 0.638], ["N", 0.1943, 0.4785, 0.7427], ["O", 0.7313, 0.011, 0.9507], ["O", 0.0128, 0.0397, 0.4577], ["N", 0.4414, 0.6131, 0.8814], ["O", 0.6089, 0.2731, 0.816], ["N", 0.1303, 0.0689, 0.6533], ["Ga", 0.3863, 0.7792, 0.7543], ["Ga", 0.4983, 0.6049, 0.825], ["O", 0.7125, 0.928, 0.466], ["O", 0.3824, 0.8856, 0.4234], ["N", 0.0138, 0.2652, 0.6067], ["Ga", 0.2219, 0.9414, 0.6869], ["Ga", 0.8436, 0.9826, 0.7757], ["O", 0.572, 0.1007, 0.881], ["O", 0.8269, 0.1754, 0.6543], ["Ga", 0.6532, 0.1439, 0.9278], ["O", 0.2516, 0.5979, 0.6143], ["Ga", 0.707, 0.1513, 0.8431], ["Ga", 0.8404, 0.6533, 0.5311], ["Ga", 0.6351, 0.5975, 0.4795], ["N", 0.7341, 0.239, 0.468], ["O", 0.8634, 0.1902, 0.8184], ["N", 0.3937, 0.0896, 0.5798], ["Ga", 0.8472, 0.8624, 0.9256], ["O", 0.706, 0.7627, 0.5491], ["Ga", 0.0037, 0.2056, 0.6607], ["Ga", 0.0218, 0.7306, 0.6445], ["Ga", 0.1328, 0.8799, 0.7814], ["O", 0.8578, 0.8545, 0.7408], ["N", 0.745, 0.5195, 0.5159], ["N", 0.863, 0.854, 0.9823], ["Al", 0.1823, 0.5922, 0.7869], ["N", 0.4064, 0.4066, 0.6841], ["O", 0.0583, 0.266, 0.8695], ["O", 0.1722, 0.8218, 0.8331], ["Ga", 0.0402, 0.9609, 0.6191], ["Ga", 0.6475, 0.0963, 0.4779], ["Ga", 0.7603, 0.3517, 0.51], ["Ga", 0.3661, 0.0414, 0.7667], ["Ga", 0.4203, 0.2331, 0.7004], ["Ga", 0.3285, 0.9665, 0.55], ["O", 0.0948, 0.4839, 0.8174], ["Ga", 0.2942, 0.1396, 0.6259], ["O", 0.2612, 0.5485, 0.9579], ["O", 0.2524, 0.9286, 0.9627], ["O", 0.366, 0.3679, 0.4213], ["N", 0.1334, 0.8132, 0.5987], ["O", 0.0868, 0.7131, 0.7676], ["O", 0.9734, 0.308, 0.9527], ["N", 0.9411, 0.6047, 0.6934], ["Ga", 0.4563, 0.2886, 0.5691], ["N", 0.0002, 0.7163, 0.5254], ["N", 0.4016, 0.8078, 0.5601], ["Ga", 0.2175, 0.3173, 0.7688], ["N", 0.9874, 0.6611, 0.9515], ["O", 0.7716, 0.4749, 0.9576], ["O", 0.9075, 0.8718, 0.641], ["Ga", 0.41, 0.0293, 0.8741], ["O", 0.4884, 0.9142, 0.7682], ["Ga", 0.8439, 0.5908, 0.9259], ["Ga", 0.221, 0.1895, 0.9238], ["O", 0.569, 0.4465, 0.7603], ["O", 0.232, 0.6207, 0.5261], ["Ga", 0.9726, 0.7445, 0.7259], ["Ga", 0.1563, 0.3089, 0.5701], ["O", 0.7743, 0.2158, 0.8942], ["Ga", 0.0695, 0.8719, 0.5435], ["O", 0.5165, 0.0766, 0.4453], ["O", 0.8936, 0.8623, 0.4195], ["O", 0.0781, 0.2278, 0.7834], ["O", 0.4912, 0.7894, 0.9564], ["Ga", 0.7424, 0.8843, 0.6502], ["Ga", 0.5733, 0.0721, 0.5827], ["Al", 0.7988, 0.568, 0.6638], ["N", 0.4356, 0.6702, 0.7138], ["O", 0.9034, 0.6842, 0.832], ["O", 0.8772, 0.387, 0.4276], ["O", 0.2234, 0.764, 0.9054], ["Ga", 0.7544, 0.2863, 0.6126], ["O", 0.4926, 0.6707, 0.6215], ["O", 0.5288, 0.501, 0.4546], ["Ga", 0.1121, 0.6502, 0.4857], ["Ga", 0.4396, 0.2542, 0.8062], ["Ga", 0.9155, 0.2633, 0.7642], ["O", 0.1825, 0.5298, 0.885], ["O", 0.6527, 0.9821, 0.6886], ["O", 0.0923, 0.2089, 0.5283]]}, "definitions": "The barrier for holes is the channel's valence edge less the insulator's, and that for electrons is the insulator's conduction edge less the channel's. By our own rule, the glass's valence edge passes over one filled level for every 20 anions, which in oxides usually puts it 0.2 to 0.7 eV under the highest, and with nitrogen can put it further. Its conduction edge passes over up to as many empty levels that are spread over fewer than ten atoms.", "notes_on_the_results": {"why_null": "Most of this design's stacks have no gap, so charge can cross their interfaces and pin the line-up. The mean barriers are left null, as are those of each stack with no gap."}, "run_times": ["r²SCAN and HSE06 on the channel's crystal in our DFT code (8 atoms): 26 s on 16 vCPUs (Intel Xeon).", "melt, quench and vibrations of the glass with PET-MAD, 6 runs (129 atoms): 1,239 to 4,733 s each on 4 vCPUs (AMD EPYC, Intel Xeon).", "r²SCAN relaxation of the glass in our DFT code, 6 runs (129 atoms): 116 to 1,002 s each on 16 vCPUs (AMD EPYC, Intel Xeon).", "levels of the glass in our DFT code, once with HSE06 and twice with dielectric-dependent PBE0, 6 runs (129 atoms): 725 to 1,958 s each on 16 vCPUs (AMD EPYC, Intel Xeon).", "melt and quench of the insulator on the channel with PET-MAD, 10 runs (247 atoms): 1,056 to 2,145 s each on 16 vCPUs (AMD EPYC).", "r²SCAN relaxation of the stack in our DFT code, 10 runs (247 atoms): 146 to 595 s each on 16 vCPUs (AMD EPYC, Intel Xeon)."]}